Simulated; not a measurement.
{"formula": "NiSnBr6", "space_group": "P-31c", "property": "magnetic ground state among collinear orders", "method": {"name": "r²SCAN+U+rVV10 (U = 2.4 eV on Ni)", "program": "dft", "known_error": "On oxides and halides with a U in our tests, it told rightly whether a magnet has a net moment or is an antiferromagnet in 158 of 184, missed measured ordered moments by 0.3 μB on average, and gave an order to 10 of 11 that really have none. Its competing phases and elements may have used any of our builds. Put on one zero, their energies agreed within 0.13 meV per atom in nine of ten, but about one magnetic run in fifty ended in another state."}, "notes": ["The moments are spins alone, and a site's is that within a sphere whose radius is about 0.4 of its atom's shortest bond.", "The values with spin–orbit coupling rest on a further run, with no atom moved and the spins started along c. All the others leave it out.", "In our tests on five chlorides and bromides, the gap in r²SCAN with a U was up to 1.5 eV too narrow.", "With spin–orbit coupling a gap in r²SCAN+U+rVV10 is usually too narrow, so it needn't be nearer the real one than the gap without."], "caution": "Some of these results are doubtful; see the notes after them.", "values": {"magnetic_order": "antiferromagnetic", "kind_of_order_is_decided_in_this_method": true, "net_moment_μB_per_formula_unit": 0.0, "site_moments_μB": {"Ni": [1.63, -1.63], "Br": [0.05, -0.05]}, "with_spin_orbit": {"sizes_of_spin_moments_μB": {"Ni": 1.63}}, "without_it_on_the_same_k_points": {"sizes_of_spin_moments_μB": {"Ni": 1.63}}, "list_of_orders": [{"order": "the ground state's order (spins opposed in all of the Ni–Ni pairs at 6.20 Å and none at 6.50 Å)", "energy_meV_per_magnetic_atom": -1.8}, {"order": "spins opposed in none of the Ni–Ni pairs at 6.20 Å and 2/3 at 6.50 Å", "energy_meV_per_magnetic_atom": -1.2}, {"order": "spins opposed in half of the Ni–Ni pairs at 6.20 Å and none at 6.50 Å", "energy_meV_per_magnetic_atom": -0.9}, {"order": "spins opposed in half of the Ni–Ni pairs at 6.20 Å and 2/3 at 6.50 Å", "energy_meV_per_magnetic_atom": -0.8}, {"order": "parallel spins", "energy_meV_per_magnetic_atom": 0}]}, "structure": {"cell": {"a": 6.502, "c": 12.394}, "sites": [["Ni", "2a", 0, 0, 0.25], ["Sn", "2c", "1/3", "2/3", 0.25], ["Br", "12i", 0.0118, 0.3261, 0.1296]], "relaxed_in": "r²SCAN+U+rVV10 (U = 2.4 eV on Ni)", "starting_structure": "a calculated one, made by putting other elements into a structure from the Materials Project or the Crystallography Open Database and relaxing it with the learned potential PET-OMat"}, "ground_state": {"method": "r²SCAN+U+rVV10", "program": "dft", "energy_above_hull_meV_per_atom": 0}, "notes_on_the_results": {"notes": ["By their coarse meshes of k-points, the list's energies can be several meV off.", "Spins are opposed in all of the Ni–Ni pairs at 6.20 Å and in none at 6.50 Å. The spins form alternating (001) layers, 6.2 Å apart. With its spins parallel, the net moment is 2.00 μB per formula unit, which counts the spin outside the spheres too.", "This is the lowest state found from 12 collinear starts. The list's distances and energies, per Ni, are from rougher runs with fewer k-points, on the structure relaxed from parallel spins. With the full k-points, and relaxed only where that promised a gain, this state lies 1.8 meV per Ni below parallel spins. Relaxing this order promised next to no gain, so its structure is the one to which the parallel start relaxed. The list leaves out further states, from −0.5 up."]}}